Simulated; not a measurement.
{"formula": "Ba3As2S8", "space_group": "P2_1/c", "property": "relaxed structure and formation energy", "method": {"name": "r²SCAN+rVV10", "program": "dft"}, "notes": ["A learned potential took the relaxation's first steps, and DFT finished it. No distortion of lower symmetry was looked for, except any that an order of spins or orbitals brings, so the crystal may be unstable against one.", "The hull is built from a list of measured and predicted phases of these elements, in the same method. Most of those were relaxed by a learned potential and then loosely by DFT, which in a few left the potential's cell as it was.", "A label such as Ba1 counts that element's sites, in the structure's order.", "The formation energy is relative to bcc Ba, grey As and orthorhombic S₈.", "The gap in r²SCAN+rVV10 is typically 20 to 30% too narrow, by our tests."], "caution": "Some of these results are doubtful; see the notes after them.", "structure": {"cell": {"a": 17.508, "b": 6.679, "c": 11.896, "beta": 90.21}, "sites": [["Ba", "4e", 0.0731, 0.0171, 0.3288], ["Ba", "4e", 0.2467, 0.5621, 0.4727], ["Ba", "4e", 0.4259, 0.5126, 0.1519], ["As", "4e", 0.1412, 0.5138, 0.1673], ["As", "4e", 0.3581, 0.046, 0.3315], ["S", "4e", 0.0821, 0.5113, 0.3279], ["S", "4e", 0.0815, 0.733, 0.0651], ["S", "4e", 0.1206, 0.2242, 0.0932], ["S", "4e", 0.2457, 0.0811, 0.4039], ["S", "4e", 0.2539, 0.6317, 0.1998], ["S", "4e", 0.3764, 0.0495, 0.1518], ["S", "4e", 0.4091, 0.7287, 0.8961], ["S", "4e", 0.4268, 0.2119, 0.8988]], "relaxed_in": "r²SCAN+rVV10", "before_relaxation": {"source": "a guess, made by putting other elements into another crystal's structure, and relaxing or resizing it with learned potentials", "space_group": "P2_1/c", "cell": {"a": 17.714, "b": 6.742, "c": 12.007, "beta": 90.17}, "sites": [["Ba", "4e", 0.0742, 0.0266, 0.3311], ["Ba", "4e", 0.2459, 0.5636, 0.4726], ["Ba", "4e", 0.4243, 0.5109, 0.1491], ["As", "4e", 0.1402, 0.5121, 0.1663], ["As", "4e", 0.3589, 0.0464, 0.3289], ["S", "4e", 0.08, 0.5162, 0.3242], ["S", "4e", 0.0831, 0.7274, 0.0614], ["S", "4e", 0.1208, 0.2233, 0.0941], ["S", "4e", 0.2482, 0.0828, 0.4019], ["S", "4e", 0.2521, 0.6238, 0.2008], ["S", "4e", 0.375, 0.049, 0.1504], ["S", "4e", 0.4079, 0.728, 0.8924], ["S", "4e", 0.4287, 0.2164, 0.8945]]}}, "values": {"formation_energy_eV_per_atom": -1.333, "energy_above_hull_meV_per_atom": 0, "cohesive_energy_eV_per_atom": 4.21, "band_gap_eV": 1.86, "gap_is_direct": true, "least_direct_gap_eV": 1.86, "density_g_per_cm3": 3.91, "volume_Å3_per_atom": 26.75, "magnetic_order": "none", "dimensions_of_bonding": 3, "is_polar": false, "nearest_neighbours_Å": {"As–S": 2.16, "Ba–S": 3.17}, "neighbours": {"Ba1 and Ba3": "9 S at 3.17 to 3.69 Å [more S from 4.03 Å]", "Ba2": "10 S at 3.20 to 3.75 Å", "As1 and As2": "4 S at 2.16 to 2.18 Å [AsS₄ tetrahedron, angles 106 to 123°]", "S1, S2, S7 and S8": "1 As at 2.17 to 2.18 Å and 4 Ba at 3.23 to 3.75 Å", "S3 and S6": "1 As at 2.16 Å and 3 Ba (2 at 3.20 to 3.26 and 1 at 3.68 to 3.69 Å)", "S4 and S5": "1 As at 2.16 Å and 3 Ba at 3.17 to 3.56 Å"}, "shortest_distances_of_other_pairs_Å": {"Ba–As": 3.75}, "lowest_mixture_of_other_formulas": [{"formula": "Ba2As2S5", "space_group": "Pca2_1", "share_of_atoms": 0.692, "formation_energy_eV_per_atom": -1.307, "structure_is_from": "the Materials Project"}, {"formula": "BaS3", "space_group": "P-42_1m", "share_of_atoms": 0.308, "formation_energy_eV_per_atom": -1.321, "structure_is_from": "the Materials Project"}], "energy_above_that_mixture_meV_per_atom": -22}, "notes_on_the_results": {"notes": ["Through its 9 S, Ba1 shares faces with 4 Ba, edges with 2 Ba and 4 As, and corners with 8 Ba and 1 As. Through its 10 S, Ba2 shares faces with 4 Ba, edges with 2 Ba and 4 As, and corners with 8 Ba and 2 As. Through its 9 S, Ba3 shares faces with 3 Ba, edges with 3 Ba and 4 As, and corners with 8 Ba and 1 As. Through its 4 S, each As shares edges with 6 Ba, and corners with 2 Ba.", "Learned potentials relaxed some other structures of this formula and put them higher, and DFT didn't calculate them, so one may still be lower. The nearest is in space group P-3m1, and is estimated to lie about 15 meV per atom higher.", "The relaxed crystal is itself among the listed phases, one built by analogy with a form of Ba₃P₂S₈.", "No moments survive from a start with parallel spins.", "The band gap is direct, at Γ."], "on_the_method": {"known_error": "On compounds with a large volume per atom in our tests, it missed measured formation enthalpies by 0.06 eV per atom and volumes by 1.7% on average. Its competing phases and elements may have used any of our builds. Put on one zero, their energies agreed within 0.13 meV per atom in nine of ten, but about one magnetic run in fifty ended in another state."}}, "run_times": {"relaxation_and_ground_state": ["The learned potential PET-MAD, first guess at the structure, which DFT may not use (52 atoms): 19 s on 4 vCPUs (AMD EPYC).", "r²SCAN+rVV10 single point, 2 runs (52 atoms): 27 s (8 k-points, spin-polarised) and 28 s (36 k-points) on 16 vCPUs (AMD EPYC).", "r²SCAN+rVV10 relaxation (52 atoms, 8 k-points, 6 steps): 27 s on 16 vCPUs (AMD EPYC).", "r²SCAN+rVV10 single point with band energies, 2 runs (52 atoms, 8 k-points): 18 s (bands at 6 k-points) and 39 s (bands at 32 k-points) on 16 vCPUs (AMD EPYC).", "Together these used 38 vCPU-minutes."]}}